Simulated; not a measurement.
{"formula": "Mn2Sb3O5I3", "space_group": "P-1", "property": "band gap", "method": {"name": "HSE06, without phonons or spin–orbit coupling, but for the values that name the coupling", "program": "dft", "known_error": "We have no test on such magnets, and in our tests on 44 magnetic insulators of 3d metals HSE06 missed the measured gap by 0.7 eV on average."}, "notes": ["HSE06's band edges were sought on its k-mesh, at points where the ground state's bands lie at or near their edges, and where its own levels pointed to a narrower gap. So a place that symmetry doesn't fix is usually taken from those bands, and is only rough.", "Excitations within a partly filled d shell can absorb light far below this gap.", "That is with the moments along c, and is only an estimate, since a magnet's band edges may be other states in the two methods.", "Coordinates of k are in the reciprocal axes of the conventional cell.", "The remaining notes are on the crystal's structure and ground state.", "r²SCAN+U+rVV10 can choose the wrong magnetic order, or give one to a crystal that really has none."], "structure": {"cell": {"a": 6.406, "b": 9.617, "c": 10.262, "alpha": 95.89, "beta": 107.2, "gamma": 92.39}, "sites": [["Mn", "2i", 0.2192, 0.417, 0.5002], ["Mn", "2i", 0.2493, 0.708, 0.7589], ["Sb", "2i", 0.2118, 0.434, 0.166], ["Sb", "2i", 0.2663, 0.7319, 0.4126], ["Sb", "2i", 0.2736, 0.1397, 0.2873], ["O", "2i", 0.0864, 0.3128, 0.2829], ["O", "2i", 0.1511, 0.6291, 0.5378], ["O", "2i", 0.356, 0.5413, 0.3545], ["O", "2i", 0.416, 0.2451, 0.4738], ["O", "2i", 0.4167, 0.2759, 0.1968], ["I", "2i", 0.1926, 0.8044, 0.0317], ["I", "2i", 0.2513, 0.4088, 0.8034], ["I", "2i", 0.2629, 0.9874, 0.6686]], "relaxed_in": "r²SCAN+U+rVV10 (U = 1.7 eV on Mn)", "starting_structure": "a calculated one from the Materials Project"}, "values": {"band_gap_eV": 2.77, "gap_type": "indirect", "valence_top_at": "zone-boundary point k = (0.5, 0, 0)", "conduction_bottom_at": "near k = (−0.45, 0.2, 0.17)", "least_direct_gap_eV": 2.81, "least_direct_gap_at": "near k = (−0.45, 0.19, 0.12)", "band_gap_with_spin_orbit_eV": 2.7, "sizes_of_the_largest_moments_within_atomic_spheres_μB": {"Mn": 4.21}}, "ground_state": {"method": "r²SCAN+U+rVV10", "program": "dft", "energy_above_hull_meV_per_atom": 0, "band_gap_eV": 2.08, "band_gap_with_spin_orbit_eV": 2.02, "magnetic_order": "antiferromagnetic"}, "notes_on_the_results": {"notes": ["At their nearest, the two edges' k-points lie 0.20 Å⁻¹ apart.", "The gap with spin–orbit coupling is HSE06's, less the 0.07 eV that the coupling takes from the gap in r²SCAN+U+rVV10 on this structure."]}, "run_times": {"this_property": ["HSE06 single point with band energies (26 atoms, 16 k-points, bands at 6 k-points, spin-polarised): 95 s on 32 vCPUs (AMD EPYC)."]}}